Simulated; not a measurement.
{"series": "A vacancy of N, in a stack of amorphous Al₂O₃ between TiN(001) electrodes, by its depth", "what_changes": "its depth", "about": "These values are gathered from the members' own records, and the series may have further members that aren't given here. A pair of members is compared in the methods that have both. The methods disagree on it if two put it in opposite orders, each by more than any stated margin, and it's otherwise too close to tell if one is within that margin. Signs are counted likewise. A percentage is null where the mean size is within the margin. Agreement between methods doesn't show that they're right.", "quantities": [{"quantity": "the formation energy at the electrode's Fermi level, with atoms from their elements, in eV", "methods_and_checks": ["Plane-wave PAW DFT, with waves that fade out about a cutoff of 510 eV and end at 561, a shifted 2×2×1 k-mesh and 0.2 eV of Gaussian smearing, extrapolated to none. The meta-GGA r²SCAN relaxed all the atoms, and so did the screened hybrid HSE06 for a defect that was put over 3.5 Å into the oxide. The other values, with the meta-GGA LAK's and the GGA PBEsol's, are single points on r²SCAN's structures. Each functional's last run had a search for lower electronic states, and a free spin unless a note says otherwise. A hybrid gives the oxide the widest gap of these, and is the least suited to the metal. Against 10 measured barriers for electrons, in stacks with stoichiometric interfaces, HSE06 was 1.34 eV off on average (42% of their size), mostly too low. That failed our check, as it did no better between like cases than predicting no change. Against 8 measured barriers for electrons, in stacks with oxidised interfaces, HSE06 was 0.80 eV off on average (25% of their size), mostly too low. That failed our check, as it did no better between like cases than predicting no change. A defect's shift of the barrier had the measured sign in 9 of 9 cases in HSE06, as a median over sites, though 7 of those medians were under 0.1 eV. No formation energy or size of a shift was checked. The members also differ in their sites' own bonding. The cell is neutral, so any charge on the defect comes from the electrodes, whose Fermi level sets it. Every value is for this cell's 8.6 × 10¹³ defects per cm², with no correction to a lone defect. Inside the oxide that density favours smaller charges, lowers a positive defect's levels and raises a negative one's. No value has vibrations or temperature. In r²SCAN this glass's bands lie about 0.6 eV lower in its middle than near its faces, which a charged defect feels, and which the given edges average out. "], "members": [{"member": "4.2 Å inside the electrode from interface 1, where N60 had six Ti", "HSE06": 2.52, "LAK": 2.79, "r²SCAN": 2.93, "PBEsol": 2.71}, {"member": "in the electrode's outer plane at interface 1, where N120 had five Ti and one Al", "HSE06": 3.45, "LAK": 3.61, "r²SCAN": 3.74, "PBEsol": 3.41}], "agreement": {"margin": 0.05, "all methods": {"on_each_member's_sign": {"agree": 2, "disagree": 0}, "on_each_pair's_order": {"agree": 1, "disagree": 0}}, "LAK against HSE06": {"on_each_member's_sign": {"agree": 2, "disagree": 0}, "on_each_pair's_order": {"agree": 1, "disagree": 0}, "mean_difference": 0.215, "mean_absolute_difference_as_percent_of_the_mean_size": 7.2, "mean_absolute_difference_in_changes_between_members_as_percent_of_their_mean_size": 11.8}, "r²SCAN against HSE06": {"on_each_member's_sign": {"agree": 2, "disagree": 0}, "on_each_pair's_order": {"agree": 1, "disagree": 0}, "mean_difference": 0.35, "mean_absolute_difference_as_percent_of_the_mean_size": 11.7, "mean_absolute_difference_in_changes_between_members_as_percent_of_their_mean_size": 12.9}, "PBEsol against HSE06": {"on_each_member's_sign": {"agree": 2, "disagree": 0}, "on_each_pair's_order": {"agree": 1, "disagree": 0}, "mean_difference": 0.075, "mean_absolute_difference_as_percent_of_the_mean_size": 3.9, "mean_absolute_difference_in_changes_between_members_as_percent_of_their_mean_size": 24.7}}}, {"quantity": "the shift of the electron barrier at the nearer interface, in eV", "methods_and_checks": ["Plane-wave PAW DFT, with waves that fade out about a cutoff of 510 eV and end at 561, a shifted 2×2×1 k-mesh and 0.2 eV of Gaussian smearing, extrapolated to none. The meta-GGA r²SCAN relaxed all the atoms, and so did the screened hybrid HSE06 for a defect that was put over 3.5 Å into the oxide. The other values, with the meta-GGA LAK's and the GGA PBEsol's, are single points on r²SCAN's structures. Each functional's last run had a search for lower electronic states, and a free spin unless a note says otherwise. A hybrid gives the oxide the widest gap of these, and is the least suited to the metal. Against 10 measured barriers for electrons, in stacks with stoichiometric interfaces, HSE06 was 1.34 eV off on average (42% of their size), mostly too low. That failed our check, as it did no better between like cases than predicting no change. Against 8 measured barriers for electrons, in stacks with oxidised interfaces, HSE06 was 0.80 eV off on average (25% of their size), mostly too low. That failed our check, as it did no better between like cases than predicting no change. A defect's shift of the barrier had the measured sign in 9 of 9 cases in HSE06, as a median over sites, though 7 of those medians were under 0.1 eV. No formation energy or size of a shift was checked. The members also differ in their sites' own bonding. The cell is neutral, so any charge on the defect comes from the electrodes, whose Fermi level sets it. Every value is for this cell's 8.6 × 10¹³ defects per cm², with no correction to a lone defect. Inside the oxide that density favours smaller charges, lowers a positive defect's levels and raises a negative one's. No value has vibrations or temperature. In r²SCAN this glass's bands lie about 0.6 eV lower in its middle than near its faces, which a charged defect feels, and which the given edges average out. "], "members": [{"member": "4.2 Å inside the electrode from interface 1, where N60 had six Ti", "HSE06": 0.02, "LAK": 0.02, "r²SCAN": 0.02, "PBEsol": 0.02}, {"member": "in the electrode's outer plane at interface 1, where N120 had five Ti and one Al", "HSE06": -0.03, "LAK": -0.03, "r²SCAN": -0.03, "PBEsol": -0.03}], "agreement": {"margin": 0.02, "all methods": {"on_each_member's_sign": {"agree": 1, "disagree": 0, "too_close_to_tell": 1}, "on_each_pair's_order": {"agree": 1, "disagree": 0}}, "LAK against HSE06": {"on_each_member's_sign": {"agree": 1, "disagree": 0, "too_close_to_tell": 1}, "on_each_pair's_order": {"agree": 1, "disagree": 0}, "mean_difference": 0.0, "mean_absolute_difference_as_percent_of_the_mean_size": 0.0, "mean_absolute_difference_in_changes_between_members_as_percent_of_their_mean_size": 0.0}, "r²SCAN against HSE06": {"on_each_member's_sign": {"agree": 1, "disagree": 0, "too_close_to_tell": 1}, "on_each_pair's_order": {"agree": 1, "disagree": 0}, "mean_difference": 0.0, "mean_absolute_difference_as_percent_of_the_mean_size": 0.0, "mean_absolute_difference_in_changes_between_members_as_percent_of_their_mean_size": 0.0}, "PBEsol against HSE06": {"on_each_member's_sign": {"agree": 1, "disagree": 0, "too_close_to_tell": 1}, "on_each_pair's_order": {"agree": 1, "disagree": 0}, "mean_difference": 0.0, "mean_absolute_difference_as_percent_of_the_mean_size": 0.0, "mean_absolute_difference_in_changes_between_members_as_percent_of_their_mean_size": 0.0}}}]}